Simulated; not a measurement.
{"formula": "Zr3Au", "space_group": "Pm-3n", "property": "relaxed structure and ground state", "method": {"name": "rVV10", "program": "VASP 6.6.1", "in_general": "The crystal is relaxed with density functional theory in VASP, a plane-wave PAW code, using rVV10, a nonlocal van der Waals functional, with spin. DFT starts from a learned potential's guess (PET-MAD or PET-OMat) where that lies near the starting structure, and from the starting structure too where the guess goes far. A few collinear magnetic orders are tried wherever a moment survives, and the relaxation keeps the starting symmetry unless such an order lowers it. All this is at 0 K, for perfectly ordered crystals, without zero-point energy, spin–orbit coupling or a Hubbard U. VASP gives the energies, forces and stresses, and our own optimiser moves the atoms and the cell, with the stress corrected for the finite cutoff."}, "values": {"volume_Å3_per_atom": 21.49, "density_g_per_cm3": 9.09, "formation_energy_eV_per_atom": -0.323, "band_gap_eV": 0.0, "magnetic_order": "none"}, "structure": {"cell": {"a": 5.561}, "sites": [["Zr", "6c", 0.25, 0, 0.5], ["Au", "2a", 0, 0, 0]], "relaxed_in": "rVV10", "starting_structure": "a measured one from the Crystallography Open Database", "before_relaxation": {"space_group": "Pm-3n", "cell": {"a": 5.486}, "sites": [["Zr", "6c", 0.25, 0, 0.5], ["Au", "2a", 0, 0, 0]]}}, "measured": ["Measured at an unlisted temperature: a = 5.486 Å (Zeitschrift für Metallkunde 53, 433, 1962; COD 1510331). The relaxed volume is 4.2% larger."], "notes_on_the_results": {"notes": ["Relaxed Zr₃Au: space group Pm-3n, 8 atoms in the primitive cell, 21.49 Å³ per atom, 9.09 g/cm³", "Neighbours: Zr has 10 Zr (2 at 2.78 and 8 at 3.41 Å) and 4 Au at 3.11 Å. Au has 12 Zr at 3.11 Å [icosahedron].", "Formation energy: −0.323 eV per atom, from hcp Zr (space group P6_3/mmc) and fcc Au (space group Fm-3m).", "Magnetism: no moments. No lower state came from starting with parallel or opposed spins.", "Band gap (rVV10): none, so it is a metal. The density of states at the Fermi level, averaged over about 0.1 eV, is 1.16 per eV per atom."]}, "run_times": {"this_calculation": ["VASP, rVV10 single point, 6 runs (8 atoms): from 41 s (128 k-points, light settings) to 89 s (128 k-points, spin-polarised, light settings) on 16 vCPUs (AMD EPYC), summing to 6.7 min.", "VASP, rVV10 single point, 3 runs (16 atoms, spin-polarised, light settings): from 2.7 min (4×4×4 k-mesh) to 4.4 min (64 k-points) on 32 vCPUs, summing to 11 min.", "The learned potential PET-OMat, finite-difference Hessian to precondition DFT's relaxation (8 atoms): 9 s on 4 vCPUs (AMD EPYC).", "VASP, rVV10 relaxation (8 atoms, 108 k-points, 2 steps): 67 s on 16 vCPUs (AMD EPYC).", "VASP, rVV10 single point with band energies (8 atoms, 256 k-points, bands at 48 k-points): 2.2 min on 16 vCPUs (AMD EPYC).", "Together these used 8.8 vCPU-hours."]}}